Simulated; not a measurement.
{"formula": "Sc6AgZn3", "space_group": "P2_1/m", "property": "plasma frequency and Fermi velocity", "method": {"name": "r²SCAN", "program": "The DFT code and BoltzTraP2 26.3.1", "known_error": "In our tests on 28 metals, its plasma frequencies missed the measured ones by 13% in the median and were mostly too high, most of all in the magnets Fe and FeSn, at 1.7 and 2.6 times the measured."}, "notes": ["BoltzTraP2 interpolated the bands from 1080 irreducible k-points. The sums over the Fermi surface are at 300 K, without spin–orbit coupling. The plasma frequency is Drude's, unscreened. All electrons are taken to have one mean free path λ, which isn't calculated. Correlations that make electrons heavier are left out."], "values": {"plasma_frequency_eV": 1.41, "rms_fermi_velocity_1e5_m_per_s": 1.34, "resistivity_times_mean_free_path_1e-16_ohm_m2": 36.8, "lowest_plasma_frequency_eV": 1.36, "highest_plasma_frequency_eV": 1.47, "resistivity_times_mean_free_path_along_best_axis_1e-16_ohm_m2": 34.1, "resistivity_times_mean_free_path_along_worst_axis_1e-16_ohm_m2": 39.7}, "structure": {"cell": {"a": 8.483, "b": 4.724, "c": 10.532, "beta": 108.04}, "sites": [["Sc", "2e", 0.0262, 0.25, 0.4032], ["Sc", "2e", 0.2445, 0.25, 0.0044], ["Sc", "2e", 0.3732, 0.25, 0.3363], ["Sc", "2e", 0.3795, 0.25, 0.617], ["Sc", "2e", 0.6548, 0.25, 0.1791], ["Sc", "2e", 0.8532, 0.25, 0.8196], ["Ag", "2e", 0.5575, 0.25, 0.8813], ["Zn", "2e", 0.1248, 0.25, 0.7237], ["Zn", "2e", 0.7282, 0.25, 0.5278], ["Zn", "2e", 0.9663, 0.25, 0.1191]], "relaxed_in": "r²SCAN", "starting_structure": "a calculated one from the Alexandria database"}, "ground_state": {"method": "r²SCAN", "program": "dft", "energy_above_hull_meV_per_atom": 64, "magnetic_order": "none"}, "notes_on_the_results": {"notes": ["The plasma frequency is 1.47 eV at 3° from a, 1.39 along b and 1.36 at 3° from the normal to the ab plane, with a root mean square of 1.41. On their own k-mesh, these sums have 0.85 states per eV and atom at the Fermi level.", "The resistivity times λ is 34.1 × 10⁻¹⁶ Ω m² at 11° from [10−1], 37.1 along b and 39.7 at 2° from [101], with a harmonic mean of 36.8."]}, "run_times": {"this_property": ["r²SCAN single point with band energies, 7 runs (20 atoms, 120 k-points): from 31 s (bands at 155 k-points) to 70 s (bands at 1,080 k-points) on 16 vCPUs, summing to 6.1 min.", "BoltzTraP2, band interpolation and Boltzmann transport, 4 runs (20 atoms, 14 bands): from 3 s (56 irreducible k-points) to 8 s (1,080 irreducible k-points) on 4 vCPUs (AMD EPYC), summing to 18 s.", "Together these used 99 vCPU-minutes."]}}